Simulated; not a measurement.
{"material": "amorphous Ge₁₃S₅₀Te₃₇", "nominal_atomic_percent": {"Ge": 13.0, "S": 50.0, "Te": 37.0}, "how_its_cells_were_made": "A learned potential (a NEP) cooled 6 melts of about 100 atoms (starting temperature 1200 K) at 0.7 K/ps, under 0.3 GPa, and another, PET-MAD, annealed them. VASP, in r²SCAN+rVV10 without spin, then relaxed each glass's atoms and volume at 0 K. The melts were cooled under a load, which was chosen to bring six trial glasses near their measured densities. So fast a quench leaves more disorder than a real glass has, and the composition may really crystallise or unmix.", "cell": "Number 3 of 5. One cell's values scatter about the glass's.", "atoms_in_the_cell": {"Ge": 13, "S": 50, "Te": 37}, "structure": {"method": "A learned potential's quench, last relaxed in r²SCAN+rVV10 by our DFT code.", "cubic_cell_side_angstrom": 14.529, "positions_angstrom": {"Ge": [[4.2, 8.1, 13.86], [1.29, 11.56, 0.69], [12.66, 2.25, 3.59], [11.62, 12.52, 5.85], [0.2, 4.89, 2.75], [8.54, 8.07, 6.83], [2.28, 8.13, 8.29], [13.83, 10.63, 5.53], [7.48, 8.92, 14.48], [1.16, 8.18, 1.58], [1.49, 8.68, 4.98], [6.73, 5.88, 13.12], [3.56, 11.43, 13.25]], "S": [[6.05, 12.62, 3.17], [13.99, 6.77, 1.76], [4.52, 6.09, 12.93], [0.34, 13.29, 1.7], [1.05, 14.4, 10.7], [9.45, 12.03, 5.55], [10.19, 8.79, 5.47], [7.54, 10.99, 13.63], [1.31, 11.64, 12.98], [9.81, 1.11, 2.03], [4.47, 13.3, 12.48], [7.18, 13.93, 4.25], [9.24, 5.98, 7.24], [5.57, 8.42, 1.07], [8.37, 12.91, 8.46], [0.01, 5.14, 4.99], [7.52, 4.42, 11.63], [2.68, 8.13, 3.16], [7.67, 7.8, 12.56], [8.21, 1.8, 6.92], [1.52, 10.84, 5.55], [0.12, 8.42, 8.71], [6.51, 8.14, 5.92], [11.61, 3.17, 5.36], [2.61, 7.29, 6.26], [7.05, 5.06, 4.3], [2.0, 7.78, 14.11], [3.5, 0.54, 1.85], [4.48, 9.65, 12.25], [2.13, 4.07, 2.23], [7.12, 5.29, 0.72], [0.15, 1.44, 4.09], [12.81, 11.96, 4.07], [8.25, 9.19, 8.78], [9.16, 8.55, 1.38], [11.66, 0.48, 2.67], [4.33, 12.33, 4.26], [3.15, 6.52, 9.58], [11.75, 0.15, 6.3], [5.16, 6.91, 9.31], [2.6, 13.92, 7.51], [13.79, 8.46, 4.97], [12.94, 3.73, 1.97], [3.5, 9.99, 8.55], [10.16, 6.89, 10.5], [3.49, 11.29, 0.96], [9.42, 10.35, 4.38], [14.48, 10.05, 1.62], [12.67, 11.2, 7.34], [0.59, 14.07, 7.05]], "Te": [[2.74, 1.24, 9.34], [5.58, 3.0, 11.26], [10.72, 9.17, 11.04], [6.07, 0.92, 7.71], [10.65, 7.08, 0.18], [7.45, 1.32, 14.45], [11.22, 11.9, 0.76], [12.37, 8.61, 13.16], [8.61, 12.47, 0.68], [2.36, 3.26, 11.66], [3.04, 3.45, 4.95], [5.04, 2.36, 13.91], [13.87, 5.63, 10.73], [5.29, 12.32, 10.36], [11.53, 0.2, 8.78], [6.97, 11.06, 7.89], [5.83, 6.08, 7.11], [12.17, 5.51, 5.14], [10.96, 3.09, 12.74], [0.33, 1.87, 6.46], [7.78, 13.55, 10.77], [13.12, 3.26, 9.53], [8.94, 3.59, 0.85], [3.38, 0.12, 4.27], [12.25, 12.62, 12.79], [13.08, 4.66, 13.27], [10.75, 0.19, 11.98], [4.86, 4.78, 3.23], [0.02, 1.77, 11.7], [9.73, 2.36, 8.68], [0.54, 9.53, 10.88], [1.31, 0.76, 0.86], [4.47, 3.17, 7.49], [6.07, 1.54, 3.79], [1.82, 11.51, 9.43], [8.45, 3.12, 3.7], [11.36, 6.34, 8.45]]}}, "density": {"method": "The volume that VASP's r²SCAN+rVV10 gave after the learned potential's quench.", "known_error": "It was about 4% under the measured density in 32 chalcogenide glasses and films.", "g_per_cm3": 3.94}, "thermal_conductivity": {"method": "Calculated by the harmonic theory of Allen and Feldman, in r²SCAN+rVV10 without spin, by our plane-wave PAW DFT code. That relaxed the cell's atoms again at its volume, to 0.003 eV/Å, and found its force constants by perturbation theory, at 300 eV and Γ. They were interpolated to 4×4×4 wavevectors. The long-ranged forces of the Born charges are left out in this cell, and the levels there are smeared by 0.05 eV. A mode's diffusivity sums its couplings to the others by the heat flux, and we gave that sum's delta function a Gaussian's standard deviation of 0.43 meV, which is four spacings of the lower half of the modes. The modes have Bose–Einstein statistics, and the structure is frozen at every temperature. Anharmonicity, the long free paths of sound waves, any electrons' heat and a film's interfaces are left out.", "known_error": "It usually reads low, and it failed its check on changes. For about 35 chalcogenide glasses and films at room temperature, it gave a median of about 0.75 of the measured value, and 0.6 to 1.15 for eight in ten. Most bulk selenides read about 0.7, as did Ge₂Sb₂Te₅, the best-measured film, while one laboratory's films and two Te-rich glasses mostly read high. It followed the changes among bulk Ge–Ga–Se glasses, but among like tellurides it did worse than assuming none. Other temperatures are unchecked, and many such glasses soften or crystallise below 600 K.", "at_300_k_w_per_m_k": 0.13, "along_x_y_and_z_at_300_k_w_per_m_k": [0.144, 0.134, 0.112], "by_temperature_w_per_m_k": {"100 K": 0.117, "150 K": 0.124, "200 K": 0.127, "250 K": 0.129, "300 K": 0.13, "400 K": 0.131, "500 K": 0.131, "600 K": 0.131}, "notes_on_the_results": {"cautions": ["Its response to a field was very uneven, or off by over 10% by the program's estimate, so it was run again without the field."]}}, "notes_on_the_results": {"remarks": ["One melt gave no relaxation. The relaxation stalled."]}, "run_times": ["r²SCAN+rVV10 relaxation, perturbation theory with a field and Allen–Feldman sums in our DFT code (100 atoms): 759 s on 16 vCPUs (AMD EPYC).", "r²SCAN+rVV10 relaxation, perturbation theory and Allen–Feldman sums in our DFT code (100 atoms): 647 s on 16 vCPUs (AMD EPYC)."]}